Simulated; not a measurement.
{"formula": "SrCaAu2Al2", "space_group": "P-3m1", "property": "Mössbauer parameters", "of": {"nucleus": "197Au"}, "method": {"name": "r²SCAN", "program": "dft", "known_error": "Those of linear gold(I) were 11 to 38% too small, and those of square-planar gold(III) up to 1.9 mm/s off, most of all where the measured one is near zero."}, "notes": ["Spin–orbit coupling is left out, which can move the gradients at and beside Au. In our tests it moved some heavy elements' by next to nothing, and Bi's in Bi₂Se₃ by over half.", "The line was fitted to shifts from −1.47 to +2.45 mm/s, so one outside that range may be further off."], "structure": {"cell": {"a": 4.534, "c": 8.017}, "sites": [["Sr", "1a", 0, 0, 0], ["Ca", "1b", 0, 0, 0.5], ["Au", "2d", "1/3", "2/3", 0.283], ["Al", "2d", "1/3", "2/3", 0.7158]], "relaxed_in": "r²SCAN", "starting_structure": "a calculated one from the Alexandria database"}, "values": {"sites": {"Au": {"isomer_shift_mm_per_s": null, "quadrupole_splitting_mm_per_s": 3.13, "Vzz_1e21_V_per_m2": 29.5, "asymmetry": 0, "Vzz_axis": "along c"}}}, "ground_state": {"method": "r²SCAN", "program": "dft", "energy_above_hull_meV_per_atom": 62, "magnetic_order": "none"}, "notes_on_the_results": {"notes": ["The parameters are for atoms at rest. Velocities are for the γ ray of 77.3 keV. The splitting has the sign of eQVzz, for the ground level's tabulated quadrupole moment Q of +547 mb (Stone, IAEA, INDC(NDS)-0833, 2021).", "At Au the isomer shift comes out as +5.43 mm/s.", "By Löwdin's projections in the DFT code, Au's d orbitals hold 9.59 electrons, and dxy + dx²−y² − (dxz + dyz)/2 − dz² is −0.06, with z along the axis of Vzz. These counts move charge from anions to cations, so they compare only between sites with like neighbours, and to about 0.03 electron. A positive imbalance makes Vzz more positive, but uneven p orbitals, which aren't counted, often outweigh it.", "The isomer shift is against a source in Pt, from the density at the nucleus by a straight line that is fitted to the measured shifts of 12 sites. It misses those by nearly a fifth of their range, so the shift isn't given as a value."]}, "run_times": {"this_property": ["r²SCAN single point with electric field gradients (6 atoms, 3,240 k-points): 92 s on 4 vCPUs (Intel Xeon).", "r²SCAN single point with electric field gradients on a coarser k-mesh as a check (6 atoms, 1,536 k-points): 30 s on 4 vCPUs (Intel Xeon).", "r²SCAN single point (6 atoms, 847 k-points): 15 s on 4 vCPUs (AMD EPYC).", "Together these used 9.1 vCPU-minutes."]}}